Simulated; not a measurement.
{"formula": "In7GeIrO8", "space_group": "F-43m", "property": "point defect", "of": {"defect": "C on O's site", "site": ["O", "16e", 0.8796, 0.8796, 0.8796]}, "method": {"name": "r²SCAN supercell at one k-point, searched from several starting structures in PBEsol, corrected for its size, and set against HSE06's band edges", "program": "VASP 6.6.1, with our DFT code for the band edges and the permittivity, and pydefect 0.10.1 for the correction", "known_error": "Twenty-four acceptors' levels were 0.26 eV from measured ones on average, and mostly too deep; formation energies were 0.5 eV off for Schottky and Frenkel pairs, nearly all in halides, and a like calculation of neutral oxygen vacancies was 0.8 eV off."}, "notes": ["The band edges are HSE06's, by our DFT code, 1.4 eV apart. Aligned by the mean electrostatic potential, HSE06's valence-band top lies 0.33 eV below r²SCAN's, and its conduction-band bottom 0.27 eV above r²SCAN's, whose gap is 0.78 eV with the supercell's settings. These values leave out spin–orbit coupling, which narrows the ground state's gap by 0.10 eV. Unless it is said below, a deep level stays put while those edges move, so its depth changes by that edge's shift.", "Each charge's spin was chosen at a k-point that splits degenerate levels, and in PBEsol unless another came close there, so a higher one may be the true one. Only the nearest neighbours are listed, so longer bonds may be left out.", "The remaining notes are on the crystal's structure and ground state.", "The gap of an oxide of Zn, Cd, In or tetravalent Sn in r²SCAN is often half the real one."], "caution": "Some of these results are doubtful; see the notes after them.", "structure": {"cell": {"a": 10.162}, "sites": [["In", "4a", 0, 0, 0], ["In", "24g", 0.5007, 0.25, 0.25], ["Ge", "4b", 0.5, 0.5, 0.5], ["Ir", "4c", 0.25, 0.25, 0.25], ["O", "16e", 0.6011, 0.6011, 0.6011], ["O", "16e", 0.8796, 0.8796, 0.8796]], "relaxed_in": "r²SCAN", "starting_structure": "a calculated one from the Materials Project"}, "values": {"stable_charges": null, "transition_levels": null, "formation_energy_with_fermi_level_at_valence_band_top_eV": null, "formation_energy_with_fermi_level_in_mid_gap_eV": null}, "ground_state": {"method": "r²SCAN", "program": "our DFT code", "energy_above_hull_meV_per_atom": 0, "magnetic_order": "none"}, "notes_on_the_results": {"notes": ["Charges from +4 to −2 were calculated, in a supercell of 68 atoms whose images lie 10.2 Å apart. There, at one mean-value k-point, away from Γ, VASP relaxed 23 defect structures with PBEsol, and then, with r²SCAN, the best at each charge that the defect held. A relaxation stops, often at its first step in the second functional, once it is predicted to gain under 4 meV more in the first or 8 meV in the second, and that gain is counted. One that runs out of steps may have up to 50 meV left. The size correction (after Kumagai and Oba) uses a static permittivity of 16.5. Of two sites it is on the one that is lowest at a charge of −2, by 0.17 eV in PBEsol. Its other charges were started only there, and on another site its levels may differ.", "The defect's levels aren't settled, since at a charge of +4 the whole cell rearranged. Started from the same rearrangement, the perfect supercell gains nothing that matters in PBEsol, so the rearrangement is the defect's own, and reaches too far for this cell.", "The study goes on without counting those runs of the defect, so none of the numbers below is settled. That leaves no calculated state at a charge of +4, though one there may be stable. It may lie far lower, so any formation energy below may be far too high, and any charge beyond those that were calculated is a guess. As the Fermi level rises through the gap, the defect's charge goes from +3 to +1, then 0, then −2. (+3/+1) lies 0.28 eV above the valence-band top and 1.10 eV below the conduction-band bottom. It takes more than one electron at once (negative U), and there the charge +2 lies 0.63 eV higher. (+1/0) lies 0.31 eV above the valence-band top and 1.07 eV below the conduction-band bottom. (0/−2) isn't settled: at a charge of −1, the search for a trapped hole found only one that has at most a quarter of its orbital on any one atom, and whose depth this method can't give. Such a carrier can still be a small polaron that one atom shares with its neighbours. By r²SCAN or r²SCAN+rVV10, with the self-interaction taken out, most that we examined had over two thirds of their orbital on seven atoms. Whatever that state's energy, the charges 0 and −2 cross 1.37 eV above the valence-band top and 0.01 eV below the conduction-band bottom. The charge of 0 may not be stable at all, since the state at a charge of −1 may lie lower. At a charge of +1 the hole has a wide orbital made of the band's own states, so that hole's energy is counted from the valence-band top, and moves with it from r²SCAN to HSE06. But one of the defect's orbitals is on the border between those that move with their band edge and those that don't, which leaves its donor level (between 0.74 and 1.09 eV below the conduction-band bottom) unsettled.", "At a charge of −2, it has 4 In at 2.10 to 2.13 Å, where O had 4 In at 2.12 to 2.22 Å. At a charge of 0, with two unpaired electrons and 36% of the atoms' spin on one C, it has 4 In at 2.13 to 2.23 Å, where O had 4 In at 2.12 to 2.22 Å. At a charge of +1, with one unpaired electron and 38% of the atoms' spin on one C, it has 4 In at 2.14 to 2.28 Å, where O had 4 In at 2.12 to 2.22 Å. At a charge of +3, with one unpaired electron and 45% of the atoms' spin on one C, it has 1 O at 1.40 Å and 1 In at 2.28 Å, where O had 4 In at 2.12 to 2.22 Å (of which 3 In are now 2.38 to 4.25 Å away), and lies 1.9 Å off the site, and one In atom has moved 0.9 Å away from the defect's site.", "Formation energy, not settled: 3.63 eV with the Fermi level in mid-gap (2.75 eV at the valence-band top and 3.61 eV at the conduction-band bottom), under the conditions of growth that favour the defect most, with chemical potentials, counted from the elements at 0 K, of 0.00 eV for C and −3.12 eV for O, in equilibrium with elemental C, elemental Ge, elemental In and solid IrIn₃ from the Materials Project.", "At a charge of +1 the defect can capture an electron from the conduction-band bottom, which frees 1.07 eV. Its luminescence isn't settled, since its level (+1/0) turns on whether one of its orbitals moves with a band edge, which is in doubt, so these numbers are only for information. The atoms then move, by 2.1 amu^½ Å in mass-weighted distance, and give 0.27 eV to phonons, so the emission peaks at 0.80 eV. Of that relaxation, 0.15 eV is the correction for the cell's size, mostly for the ions' polarisation beyond it. The motion and its forces are only those within the cell. By the forces that set off that motion, the phonons' mean energy is 38 meV, and so the Huang–Rhys factor is 7.2. That makes the band 0.24 eV wide at half its height in the cold, and 0.30 eV at 300 K. The two states' parabolas cross 0.59 eV up, which is the classical barrier to capture without light. Any error in HSE06's gap passes into these energies.", "At a charge of +4 at least one starting structure didn't settle, or rearranged the whole cell, and is left out. The spin isn't settled, since with no unpaired electrons the charge of 0 lies only about 0.12 eV higher than with two. This method has missed carriers that trap themselves on low-spin Co in its oxides, so it may miss one on Ir here, and a level near a band edge may in truth be deeper. That near the valence-band top, and at so high a charge, (+3/+1) may not lie in the gap at all, given the error of the correction for the cell's size.", "These further numbers aren't settled. A state at a charge of +4 isn't counted, since the whole cell rearranged. A state at a charge of −1 isn't counted, since a carrier might trap itself more deeply. If they are counted, then by r²SCAN's own states, at +4, +3, +2, +1, 0, −1 and −2, (+4/0) lies 0.36 eV above the valence-band top, (0/−1) lies 0.28 eV below the conduction-band bottom and (−1/−2) lies 0.26 eV inside the conduction band. At a charge of −1 the search for a trapped hole found one that is bound by 1.61 eV, but only 23% of it lies on its leading atom."]}, "run_times": {"this_property": ["Our DFT code, HSE06 single point (17 atoms, 4×4×4 k-mesh): 34 s on 16 vCPUs (AMD EPYC).", "Our DFT code, r²SCAN single point with band energies (17 atoms, 4×4×4 k-mesh, bands at 4 k-points): 11 s on 4 vCPUs (AMD EPYC).", "Our DFT code, r²SCAN DFPT Γ-point phonons, permittivity and Born charges with their ground state (17 atoms, 5×5×5 k-mesh, further k-points of its own for the field's response): 2.2 min on 16 vCPUs (AMD EPYC).", "pydefect, finite-size charge corrections, 40 runs: 2 to 8 s each on 4 vCPUs (AMD EPYC), summing to 2.5 min.", "Its runs, timed or not, include those on the perfect crystal, and any on an element, but not those behind its hull of competing phases."]}}